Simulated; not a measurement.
{"formula": "Mg2InMoO6", "space_group": "P1", "property": "effective masses", "method": {"name": "r²SCAN+U without spin–orbit coupling or phonons, as the bare bands' conductivity masses, averaged over each edge's carriers at 300 K", "program": "The DFT code and BoltzTraP2 26.3.1"}, "notes": ["A carrier's mass is the harmonic mean over directions.", "The distance to the next band is the least at one k-point, among the states within 0.1 eV of the edge.", "A density-of-states mass is that of one band with both spins which would hold as many carriers.", "Spin–orbit coupling on its heavy atoms can change the masses markedly.", "The moments are held in their order, which a real crystal may have lost at 300 K. Another order, even of nearly the same energy, can halve or double a heavy mass.", "These masses can depend strongly on the U, and with the same U two codes differed by a quarter in one of our tests. Real carriers in such a crystal may hop as small polarons, which are left out.", "Coordinates of k are in the reciprocal axes of the conventional cell.", "The remaining notes are on the crystal's structure and ground state.", "The gap in r²SCAN+U may be too narrow, but a U on Mo or W can also open a gap in a crystal that is really a metal.", "r²SCAN+U can choose the wrong magnetic order, or give one to a crystal that really has none.", "A U can give moments to a compound with one d electron that really has none, as it does the metal SrVO₃, and VO₂, whose ions really pair."], "caution": "Some of these results are doubtful; see the notes after them.", "values": {"electron_mass_mₑ": 1.6, "electron_masses_by_direction_mₑ": {"at 7° from the normal to the bc plane": 1.2, "at 2° from c": 1.8, "at 13° from the normal to the ac plane": 2.1}, "electron_density_of_states_mass_mₑ": 0.96, "effective_density_of_conduction_states_at_300_K_per_cm3": 2.3e+19, "conduction_bottom_at": "zone-boundary point k = (0.5, 0, 0.5)", "distance_to_the_next_conduction_band_of_its_spin_eV": 0.63, "distance_to_the_conduction_bottom_of_the_other_spin_eV": 0.56, "hole_mass_mₑ": 9.6, "hole_masses_by_direction_mₑ": {"at 12° from the normal to the ac plane": 5.0, "at 26° from [11−1]": 16, "at 7° from c": 20}, "hole_density_of_states_mass_mₑ": 9.8, "effective_density_of_valence_states_at_300_K_per_cm3": 7.7e+20, "valence_top_at": "near k = (0.17, 0.29, 0.54)", "distance_to_the_next_valence_band_of_its_spin_eV": 1.49, "distance_to_the_valence_top_of_the_other_spin_eV": 1.5}, "structure": {"cell": {"a": 5.193, "b": 5.217, "c": 5.573, "alpha": 62.16, "beta": 62.44, "gamma": 61.05}, "sites": [["Mg", "1a", 0, 0, 0], ["Mg", "1a", 0.4959, 0.5137, 0.4991], ["In", "1a", 0.7908, 0.7902, 0.6421], ["Mo", "1a", 0.2921, 0.3075, 0.1163], ["O", "1a", 0.1065, 0.3854, 0.8291], ["O", "1a", 0.1885, 0.9239, 0.3112], ["O", "1a", 0.3777, 0.7005, 0.8191], ["O", "1a", 0.5509, 0.2212, 0.3038], ["O", "1a", 0.6816, 0.1151, 0.8225], ["O", "1a", 0.905, 0.5872, 0.3026]], "relaxed_in": "r²SCAN+U (U = 2.7 eV on Mo)", "starting_structure": "a calculated one from the Alexandria database"}, "ground_state": {"method": "r²SCAN+U", "program": "dft", "energy_above_hull_meV_per_atom": 52, "magnetic_order": "ferromagnetic"}, "notes_on_the_results": {"on_the_method": {"known_error": "We have no test on magnets or on bands as narrow as its holes', whose masses depend strongly on the functional and the U, and whose real carriers often hop as small polarons."}}, "run_times": {"this_property": ["r²SCAN+U single point with band energies, 6 runs (10 atoms, 392 k-points, spin-polarised): from 23 s (bands at 1 k-point) to 41 s (bands at 260 k-points) on 16 vCPUs (AMD EPYC), summing to 3.1 min.", "BoltzTraP2, band interpolation and Boltzmann transport (10 atoms, 3 bands, 689 irreducible k-points): 16 s on 4 vCPUs (AMD EPYC).", "Together these used 51 vCPU-minutes."]}}